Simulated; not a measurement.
{"formula": "Sr2Cu2US5", "space_group": "C2/m", "property": "orbital make-up of the electronic states", "method": {"name": "r²SCAN, with Löwdin's projections of the states", "program": "our DFT code", "known_error": "In our tests on 61 crystals, our DFT code and VASP agreed within 0.05 eV on a centre and 1 point on a share nine times in ten, but another choice of orbitals often changes a share by 10 to 60% of itself, and typically moves a centre by 0.1 eV, or by 0.3 for an early metal's d and 0.7 for a metal's p."}, "notes": ["Our DFT code projects the states on free atoms' orbitals, made orthogonal by Löwdin's method, and our own script averages over energy, so counts and shares are approximate.", "A shell's centre is the mean energy of the middle 80% of its filled states, over all its element's atoms, and its marks are the means around their 10% and 90% points. Its count includes its share of the bonds, so a formally empty shell has one too.", "Energies are from the valence-band top, and states are counted down to −12 eV, or −17 for U 6d and S 3p. A shell may have gaps between its marks, so its centre is a mean and needn't be a level. Weight in a distant band can pull a mark far out, and the centre too.", "In reality the 5f states of U are much changed by spin–orbit coupling and by correlation, which are left out, so their figures are only a rough guide.", "The shares of the highest filled and the lowest empty state are means over any states that are degenerate with them. Those within 0.3 eV can differ, since a flatter band nearby can outweigh that state.", "The rest of the states lies in shells that aren't named, such as most elements' outer s, or in no orbital, as between the atoms. Most metals' empty p shells aren't projected on, so their neighbours' counts and shares take in part of that weight.", "The empty d shell of Sr is projected on for the shares, and not for the counts.", "The d shells of Sr and U are wide enough to take in part of the neighbours' states, so their weight in the filled states can be too high.", "The remaining notes are on the crystal's structure and ground state.", "A partly filled 5f shell has several states in r²SCAN, and a calculation can end in one that is up to 0.1 eV per atom above the lowest, with another gap and another ranking of the magnetic orders.", "The ground state's moments on uranium are the spins alone, without the orbital moments that spin–orbit coupling brings. The real moments on uranium, and their order, may be quite different, or they may vanish.", "r²SCAN puts the filled 5f levels of uranium too high and the empty ones too low, so the real gap may be much wider than r²SCAN's.", "The ground state's two gaps alone don't show whether spin–orbit coupling has inverted the bands.", "With spin–orbit coupling a gap in r²SCAN is usually too narrow, unless the bands are inverted, so it needn't be nearer the real one than the gap without.", "r²SCAN can choose the wrong magnetic order, or give one to a crystal that really has none."], "caution": "The crystal's structure or ground state is in some doubt; see the notes after the results.", "values": {"filled_shells": {"Cu 3d": {"electrons_per_atom": 9.7, "centre_eV": -2.3, "lower_mark_eV": -4.1, "upper_mark_eV": -1.0}, "U 6d": {"electrons_per_atom": 2.5, "centre_eV": null, "lower_mark_eV": null, "upper_mark_eV": -1.7}, "U 5f": {"electrons_per_atom": 3.0, "centre_eV": -0.75, "lower_mark_eV": -3.1, "upper_mark_eV": -0.1}, "S 3p": {"electrons_per_atom": 4.9, "centre_eV": -3.4, "lower_mark_eV": -5.0, "upper_mark_eV": -1.2}}, "shares_within_0.3_eV_of_the_valence_band_top_percent": {"U 5f": 86, "S 3p": 7, "Cu 3d": 3, "U 6d": 2, "Sr 4d": 1, "the rest": 1}, "shares_within_0.3_eV_of_the_conduction_band_bottom_percent": {"U 5f": 75, "S 3p": 11, "U 6d": 5, "Sr 4d": 3, "Cu 3d": 3, "the rest": 4}, "shares_of_the_highest_filled_state_percent": {"U 5f": 91, "S 3p": 6, "Cu 3d": 1, "Sr 4d": 1, "the rest": 1}, "shares_of_the_lowest_empty_state_percent": {"U 5f": 80, "S 3p": 9, "Sr 4d": 4, "Cu 3d": 2, "the rest": 4}, "other_spins_edge_below_the_valence_band_top_eV": 0.33, "other_spins_edge_above_the_conduction_band_bottom_eV": 0.41, "top_and_bottom_have_opposite_spins": false}, "structure": {"cell": {"a": 13.061, "b": 3.981, "c": 9.323, "beta": 116.04}, "sites": [["Sr", "4i", 0.1712, 0, 0.6996], ["Cu", "4i", 0.4408, 0, 0.6991], ["U", "2a", 0, 0, 0], ["S", "2d", 0, 0.5, 0.5], ["S", "4i", 0.1551, 0, 0.3065], ["S", "4i", 0.3842, 0, 0.0729]], "relaxed_in": "r²SCAN", "starting_structure": "a calculated one from the Materials Project"}, "ground_state": {"method": "r²SCAN", "program": "our DFT code", "energy_above_hull_meV_per_atom": 0, "magnetic_order": "ferromagnetic", "kind_of_order_is_decided_in_this_method": false}, "notes_on_the_results": {"notes": ["Part of U 6d lies far down, among the s bands, which pull its lower mark down to −13.3 eV, and can pull its centre too, which comes out at −5.21 eV, so neither is given as a value.", "The remaining notes are on the crystal's structure and ground state.", "The magnetic order is undecided, since the lowest states are too close to rank with confidence."]}, "run_times": {"this_property": ["Our DFT code, r²SCAN single point with density of states, 2 runs (10 atoms, 8×8×8 k-mesh, 15×15×15 k-mesh for the density of states, spin-polarised): 3.2 to 4.2 min each on 16 vCPUs (AMD EPYC).", "Of these, the runs added for the analysis of the shells (methods run: r²SCAN) used 51 vCPU-minutes.", "Of these, the runs added for the analysis of the band edges (methods run: r²SCAN) used 66 vCPU-minutes.", "A calculation may also rest on runs that weren't added for it."]}}